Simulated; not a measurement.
{"material": "amorphous SiO₂/largely crystalline HfO₂ with an oxide layer of 75% Mo and 25% Pa", "family": "dipole layers between amorphous silica and largely crystalline hafnia", "design": {"dopant": "Pa", "codopant": "Mo", "share": 75}, "added_cations_1e14_per_cm2": {"Mo": 5.44, "Pa": 1.81}, "method": "Learned potentials made this structure. NEP89 quenched the two films, and PET-MAD relaxed them, and then, with every mass set to 25 u, melted the middle of the stack at 5000 K, held it at 3200 K for 4.5 ps, cooled it to 1400 K in 9 ps and then to 100 K, and relaxed it. r²SCAN at 500 eV (PAW, Γ point, dipole correction) then relaxed it for up to 12 steps, towards 0.12 eV/Å. Atoms tagged 0 stayed where the potentials put them, and those tagged 2 moved as one body. The undoped stacks' and crystalline oxides' values were calculated beforehand in the DFT code, with the same PAW files. A threshold shift is the vacuum step of a blank, which is the same stack with a layer of HfO₂, less this stack's.", "check_against_measurements": "This method missed its check: for six elements, differences between mean shifts were 0.32 V off, where 0.25 was allowed and predicting no change gives 0.44. That supports a large change's direction, and not its size. The other quantities are unchecked. No measured shift was compared for Mo. No measured shift was compared for Pa.", "limits": "There is no silicon channel, gate metal or fixed charge, and the layer was put at the interface by hand. The potentials have no explicit long-range electrostatics. PET-MAD's energies favour large dipoles more than r²SCAN's do, so it probably exaggerates differences between layers. The slab's free faces can set its gap. The melt's height is fixed by an assumed volume for each oxide, which the added thickness mostly repeats.", "note": "This is one small glass. Its step scatters from glass to glass by 0.6 to 1.2 V, depending on the layer, so only the mean of many is a prediction. A state's shares are as the DFT code divides it among the atoms, and another division would give other shares.", "zero_of_the_shifts": "The blank only adds HfO₂ to HfO₂, which should shift nothing, yet its vacuum step lies 0.26 ± 0.05 V from that of the stack with no layer, for an unknown cause. So the zero of these shifts is unsure by about that much, and those from the blank were mostly more negative than the measured ones. This layer's mean shift is negative from the blank and positive from the stack with no layer, so the calculation doesn't show which way it moves a threshold.", "threshold_shift_of_all_cells_V": {"mean": -0.238, "standard_error": 0.08, "cells": 124, "mean_from_the_stack_with_no_layer": 0.026}, "r2SCAN": {"vacuum_step_hafnia_less_silica_eV": -0.384, "slab_gap_eV": 2.117, "highest_filled_state_shares": {"O": 0.95, "Si": 0.0, "Hf": 0.05, "Mo": 0.0, "Pa": 0.0}, "lowest_empty_state_shares": {"O": 0.32, "Si": 0.01, "Hf": 0.01, "Mo": 0.42, "Pa": 0.25}, "threshold_shift_V": -0.532, "largest_force_left_eV_per_angstrom": 0.079, "dopants": {"Mo": {"effective_coordination_number": 4.04, "oxygen_bond_angstrom": 1.788, "share_of_its_oxygens_on_Si": 0.24, "share_of_its_oxygens_on_Hf": 0.24}, "Pa": {"effective_coordination_number": 5.71, "oxygen_bond_angstrom": 2.201, "share_of_its_oxygens_on_Si": 0.0, "share_of_its_oxygens_on_Hf": 0.46}}, "Si_O_Si_bridges": 45, "oxygens_on_one_Si": 6, "O_O_bonds": 0}, "structure_from_the_learned_potentials": {"cell_angstrom": [10.5, 10.5, 31.0], "elements": "O O O O O O O O O O Si O O Si O Si O Si Si Si O O Si O Si Si O O O O O O O O O Si Si Si Si O O O O Si Si Si Si O O O O O O Si O Si Si Si O Si Si O O O Si O O O O O O O O O Hf O O Hf O O O O Hf Hf O Hf Hf O O O O O O O Hf Hf Hf O O O Hf O O O O Hf O O O O O Hf Hf O O O O Hf O O O Hf Hf O O Hf Hf O O O Hf O Hf O O Hf Hf O Hf O Hf O O O O O O O O Mo O O Mo O O Mo O O O O O Mo Pa Pa O O Mo O O O O O O Mo O", "tags": "1111110101100110011011001100011111101000000011001010110101000101010000002122121222221111211211111221122111122212122222112121221122222111112122111111111111111111111111111111111", "positions_angstrom": [[8.703, 7.265, 13.631], [3.744, 5.332, 13.122], [9.19, 0.062, 10.995], [1.164, 0.449, 10.21], [10.136, 5.052, 11.042], [0.954, 2.681, 16.925], [4.453, 9.65, 6.918], [9.278, 2.777, 11.737], [8.537, 1.467, 6.47], [8.34, 6.95, 11.01], [5.109, 5.276, 12.175], [7.376, 3.233, 5.157], [0.946, 4.693, 7.159], [3.532, 0.606, 12.397], [5.966, 0.134, 10.75], [6.876, 3.673, 9.08], [5.668, 2.308, 6.682], [6.009, 2.388, 13.026], [1.845, 1.921, 10.351], [7.638, 4.477, 6.198], [7.586, 4.66, 10.132], [6.967, 2.122, 9.555], [7.037, 1.801, 5.942], [3.736, 7.984, 8.977], [0.709, 0.139, 13.971], [10.252, 10.31, 9.736], [4.227, 7.091, 6.571], [0.634, 2.072, 6.75], [2.06, 8.692, 7.052], [9.94, 0.931, 13.338], [5.646, 3.721, 12.136], [6.35, 6.21, 12.659], [7.33, 1.475, 12.621], [1.32, 2.886, 11.518], [0.134, 9.109, 14.009], [10.15, 5.696, 7.182], [7.596, 7.291, 12.461], [1.544, 3.213, 7.488], [5.978, 0.838, 9.329], [6.539, 0.26, 5.565], [0.088, 8.867, 8.884], [5.784, 6.479, 8.547], [7.687, 3.846, 7.696], [4.573, 2.698, 7.808], [5.688, 9.3, 11.607], [4.847, 7.038, 9.722], [0.469, 8.68, 7.302], [9.09, 5.178, 6.057], [5.668, 8.088, 10.575], [5.279, 3.87, 8.722], [4.234, 9.625, 12.261], [10.352, 9.984, 6.526], [3.266, 1.436, 11.008], [8.895, 1.247, 12.142], [9.738, 0.863, 8.657], [0.043, 3.765, 11.915], [5.798, 6.813, 6.94], [8.891, 5.648, 10.183], [4.536, 1.378, 8.764], [9.944, 0.983, 7.056], [3.575, 8.362, 7.388], [6.914, 8.805, 12.553], [6.461, 5.6, 6.111], [2.108, 0.366, 13.15], [6.073, 9.755, 6.781], [4.671, 1.495, 13.152], [9.519, 5.755, 8.676], [6.605, 8.215, 6.629], [3.15, 3.108, 7.147], [6.627, 10.364, 8.197], [1.504, 2.949, 9.076], [10.481, 7.232, 6.785], [4.62, 1.312, 24.026], [1.351, 7.475, 19.629], [1.118, 8.033, 25.416], [1.116, 9.287, 23.832], [3.918, 7.605, 15.451], [6.367, 5.449, 24.315], [0.655, 2.644, 19.766], [1.12, 6.562, 24.028], [6.366, 4.074, 25.786], [8.114, 9.289, 23.833], [9.868, 5.45, 24.315], [4.62, 2.782, 25.417], [4.624, 2.266, 20.265], [1.079, 3.762, 21.808], [9.788, 1.078, 20.439], [9.848, 5.18, 22.118], [8.117, 6.564, 24.025], [8.087, 5.376, 20.14], [6.356, 5.196, 22.169], [1.121, 4.036, 23.836], [6.526, 7.973, 21.639], [6.339, 10.488, 22.162], [2.933, 6.123, 19.907], [0.656, 9.028, 18.542], [2.985, 0.96, 20.402], [2.87, 1.634, 25.843], [2.867, 4.075, 25.794], [4.676, 10.267, 20.086], [8.149, 3.806, 21.663], [9.863, 1.635, 25.843], [2.87, 6.885, 25.843], [6.409, 2.729, 21.932], [9.895, 2.627, 21.908], [6.138, 6.366, 20.525], [4.711, 4.979, 20.086], [6.367, 9.325, 25.791], [8.118, 1.317, 24.017], [4.618, 6.564, 24.024], [1.106, 10.488, 19.971], [9.865, 0.199, 24.316], [4.554, 3.722, 21.704], [6.366, 6.883, 25.842], [9.868, 6.885, 25.841], [4.624, 9.288, 23.83], [4.615, 4.037, 23.834], [2.867, 0.199, 24.315], [1.291, 6.801, 14.307], [9.089, 3.354, 14.886], [1.117, 1.312, 24.032], [4.694, 9.148, 21.735], [4.619, 8.033, 25.415], [9.631, 0.074, 22.136], [2.868, 9.326, 25.784], [8.118, 2.783, 25.412], [6.353, 1.249, 20.458], [8.146, 2.327, 20.152], [8.118, 4.041, 23.83], [6.372, 1.632, 25.84], [8.117, 8.034, 25.416], [9.866, 4.077, 25.787], [6.37, 0.197, 24.315], [1.138, 5.085, 20.297], [3.092, 10.366, 22.13], [10.007, 6.349, 20.296], [8.196, 9.127, 21.806], [6.23, 6.307, 16.263], [1.118, 2.785, 25.42], [5.706, 9.099, 17.024], [2.869, 5.447, 24.32], [9.863, 9.326, 25.788], [9.566, 7.831, 21.414], [4.187, 7.412, 20.85], [4.506, 5.813, 10.738], [3.709, 1.125, 15.925], [6.51, 1.018, 18.367], [0.409, 8.296, 16.518], [8.399, 8.457, 16.09], [1.005, 3.748, 18.329], [10.12, 4.867, 18.219], [2.678, 2.541, 21.707], [4.921, 7.475, 16.803], [9.662, 10.458, 18.254], [7.971, 10.21, 20.102], [2.08, 5.298, 14.026], [7.538, 3.919, 17.105], [3.869, 6.951, 18.163], [8.03, 1.089, 16.093], [2.518, 4.64, 18.311], [2.249, 9.802, 17.501], [2.301, 0.98, 16.826], [8.12, 6.187, 17.462], [7.617, 10.043, 17.728], [6.698, 7.122, 18.696], [9.549, 6.12, 15.836], [9.848, 7.832, 15.167], [9.404, 7.56, 18.6], [0.971, 0.626, 15.481], [6.314, 2.94, 14.546], [2.913, 5.128, 22.08], [2.415, 4.618, 15.518], [0.648, 4.338, 13.332], [7.743, 2.81, 15.722], [2.733, 1.732, 18.419]]}, "structure_after_r2SCAN": {"cell_angstrom": [10.5, 10.5, 31.0], "elements": "O O O O O O O O O O Si O O Si O Si O Si Si Si O O Si O Si Si O O O O O O O O O Si Si Si Si O O O O Si Si Si Si O O O O O O Si O Si Si Si O Si Si O O O Si O O O O O O O O O Hf O O Hf O O O O Hf Hf O Hf Hf O O O O O O O Hf Hf Hf O O O Hf O O O O Hf O O O O O Hf Hf O O O O Hf O O O Hf Hf O O Hf Hf O O O Hf O Hf O O Hf Hf O Hf O Hf O O O O O O O O Mo O O Mo O O Mo O O O O O Mo Pa Pa O O Mo O O O O O O Mo O", "tags": "1111110101100110011011001100011111101000000011001010110101000101010000002122121222221111211211111221122111122212122222112121221122222111112122111111111111111111111111111111111", "positions_angstrom": [[8.738, 7.217, 13.592], [3.778, 5.281, 13.126], [9.203, 0.047, 10.991], [1.17, 0.453, 10.196], [10.139, 5.045, 11.047], [1.132, 2.598, 16.786], [4.453, 9.65, 6.918], [9.312, 2.758, 11.72], [8.537, 1.467, 6.47], [8.344, 6.952, 10.984], [5.137, 5.258, 12.18], [7.376, 3.233, 5.157], [0.946, 4.693, 7.159], [3.553, 0.592, 12.378], [5.986, 0.123, 10.742], [6.876, 3.673, 9.08], [5.668, 2.308, 6.682], [6.042, 2.363, 13.046], [1.859, 1.918, 10.35], [7.638, 4.477, 6.198], [7.592, 4.653, 10.131], [6.966, 2.122, 9.547], [7.037, 1.801, 5.942], [3.736, 7.984, 8.977], [0.735, 0.085, 13.932], [10.258, 10.308, 9.734], [4.227, 7.091, 6.571], [0.634, 2.072, 6.75], [2.06, 8.692, 7.052], [9.981, 0.921, 13.324], [5.704, 3.713, 12.172], [6.364, 6.211, 12.652], [7.361, 1.46, 12.614], [1.348, 2.894, 11.511], [0.139, 9.074, 13.897], [10.15, 5.696, 7.182], [7.616, 7.28, 12.446], [1.544, 3.213, 7.488], [5.978, 0.838, 9.329], [6.539, 0.26, 5.565], [0.088, 8.867, 8.884], [5.784, 6.479, 8.547], [7.687, 3.846, 7.696], [4.573, 2.698, 7.808], [5.71, 9.29, 11.601], [4.848, 7.033, 9.727], [0.469, 8.68, 7.302], [9.09, 5.178, 6.057], [5.681, 8.082, 10.565], [5.279, 3.87, 8.722], [4.255, 9.611, 12.248], [10.352, 9.984, 6.526], [3.283, 1.428, 10.991], [8.926, 1.232, 12.14], [9.738, 0.863, 8.657], [0.064, 3.759, 11.916], [5.798, 6.813, 6.94], [8.898, 5.642, 10.184], [4.536, 1.378, 8.764], [9.944, 0.983, 7.056], [3.575, 8.362, 7.388], [6.94, 8.795, 12.54], [6.461, 5.6, 6.111], [2.125, 0.348, 13.108], [6.073, 9.755, 6.781], [4.695, 1.482, 13.123], [9.519, 5.755, 8.676], [6.605, 8.215, 6.629], [3.15, 3.108, 7.147], [6.627, 10.364, 8.197], [1.504, 2.949, 9.076], [10.481, 7.232, 6.785], [4.822, 1.16, 23.908], [1.546, 7.323, 19.519], [1.319, 7.882, 25.298], [1.317, 9.136, 23.715], [4.13, 7.334, 15.389], [6.568, 5.297, 24.197], [0.775, 2.519, 19.636], [1.322, 6.41, 23.91], [6.568, 3.922, 25.668], [8.315, 9.138, 23.715], [10.069, 5.299, 24.198], [4.821, 2.63, 25.299], [4.812, 2.132, 20.146], [1.25, 3.592, 21.704], [9.966, 0.918, 20.29], [10.022, 5.038, 21.981], [8.318, 6.413, 23.908], [8.292, 5.255, 19.922], [6.6, 5.06, 22.028], [1.322, 3.884, 23.718], [6.714, 7.833, 21.548], [6.534, 10.35, 22.049], [3.136, 5.963, 19.843], [0.849, 8.891, 18.444], [3.189, 0.81, 20.286], [3.071, 1.482, 25.725], [3.068, 3.923, 25.676], [4.865, 10.122, 19.973], [8.337, 3.658, 21.543], [10.064, 1.484, 25.725], [3.071, 6.734, 25.726], [6.599, 2.586, 21.819], [10.072, 2.477, 21.798], [6.329, 6.262, 20.408], [4.926, 4.844, 19.985], [6.568, 9.174, 25.673], [8.319, 1.165, 23.899], [4.819, 6.412, 23.906], [1.31, 10.344, 19.864], [10.066, 0.048, 24.198], [4.747, 3.579, 21.587], [6.568, 6.731, 25.724], [10.069, 6.733, 25.724], [4.825, 9.137, 23.713], [4.816, 3.885, 23.717], [3.068, 0.048, 24.198], [1.349, 6.851, 14.15], [9.122, 3.214, 14.758], [1.318, 1.16, 23.915], [4.895, 9.012, 21.632], [4.82, 7.882, 25.297], [9.805, -0.07, 21.986], [3.069, 9.175, 25.666], [8.319, 2.632, 25.294], [6.535, 1.114, 20.35], [8.327, 2.185, 20.034], [8.319, 3.89, 23.712], [6.574, 1.481, 25.722], [8.318, 7.882, 25.299], [10.067, 3.925, 25.669], [6.571, 0.045, 24.197], [1.346, 4.92, 20.197], [3.29, 10.233, 22.011], [10.24, 6.213, 20.193], [8.373, 8.993, 21.695], [6.492, 6.135, 16.242], [1.319, 2.633, 25.302], [5.848, 8.96, 16.892], [3.07, 5.295, 24.202], [10.064, 9.175, 25.67], [9.739, 7.704, 21.27], [4.392, 7.272, 20.754], [4.528, 5.801, 10.743], [3.764, 1.074, 15.789], [6.663, 0.865, 18.25], [0.539, 8.251, 16.399], [8.509, 8.402, 16.041], [1.236, 3.612, 18.232], [10.368, 4.765, 18.109], [2.855, 2.403, 21.567], [5.151, 7.296, 16.738], [9.842, 10.306, 18.211], [8.092, 10.041, 19.965], [2.108, 5.319, 14.006], [7.77, 3.748, 17.092], [4.109, 6.79, 18.101], [8.186, 0.939, 16.044], [2.767, 4.47, 18.254], [2.426, 9.701, 17.416], [2.398, 0.883, 16.738], [8.329, 5.966, 17.477], [7.762, 9.87, 17.67], [6.906, 7.096, 18.6], [9.679, 6.058, 15.771], [9.937, 7.765, 15.099], [9.612, 7.387, 18.479], [1.025, 0.506, 15.455], [6.352, 2.828, 14.594], [3.126, 4.99, 21.957], [2.353, 4.75, 15.557], [0.684, 4.336, 13.326], [7.846, 2.652, 15.686], [2.845, 1.663, 18.33]]}, "run_times": ["melt and quench of 2 cells with the learned potential PET-MAD, 64 runs (175 atoms): 2,319 to 5,600 s each on 4 vCPUs (AMD EPYC, Intel Xeon).", "r²SCAN relaxation, 127 runs (175 atoms): 278 to 2,631 s each on 16 vCPUs (AMD EPYC, Intel Xeon).", "HSE06 single point, 4 runs (175 atoms): 526 to 1,227 s each on 16 vCPUs (AMD EPYC, Intel Xeon)."]}